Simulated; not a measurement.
{"formula": "DyMnO3", "space_group": "P6_3cm", "property": "magnetic ground state among collinear orders", "method": {"name": "r²SCAN+U (U = 1.7 eV on Mn)", "program": "our DFT code", "known_error": "On oxides and halides with a U in our tests, it told rightly whether a magnet has a net moment or is an antiferromagnet in 158 of 184, missed measured ordered moments by 0.3 μB on average, and gave an order to 10 of 11 that really have none. Its competing phases and elements may have used any of our builds. Put on one zero, their energies agreed within 0.13 meV per atom in nine of ten, but about one magnetic run in fifty ended in another state."}, "notes": ["The moments are spins alone, and a site's is that within a sphere whose radius is about 0.4 of its atom's shortest bond.", "Dy is calculated as trivalent, with its 4f electrons held in the core, so their moment and levels are left out. Its PAW file is pslibrary's, regenerated with an added f projector that was set by agreement with VASP.", "In our tests on oxides, the gap in r²SCAN with a U missed measured ones by 0.5 eV on average, and was about as often too wide as too narrow."], "caution": "Some of these results are doubtful; see the notes after them.", "structure": {"cell": {"a": 6.133, "c": 11.438}, "sites": [["Dy", "2a", 0, 0, 0], ["Dy", "4b", "1/3", "2/3", 0.0454], ["Mn", "6c", 0.3337, 0, 0.276], ["O", "2a", 0, 0, 0.2995], ["O", "4b", "1/3", "2/3", 0.2559], ["O", "6c", 0.3058, 0, 0.1127], ["O", "6c", 0.3602, 0, 0.439]], "relaxed_in": "r²SCAN+U (U = 1.7 eV on Mn)", "starting_structure": "a calculated one from the Materials Project"}, "values": {"magnetic_order_without_4f_moments": "ferrimagnetic", "kind_of_order_is_decided_in_this_method": false, "net_moment_without_4f_moments_μB_per_formula_unit": 1.33, "magnetisation_without_4f_moments_T": 0.25, "site_moments_without_4f_moments_μB": {"Mn": [3.27, -3.22]}, "list_of_orders": [{"order": "the ground state's order (spins opposed in 2/3 of the Mn–Mn pairs at 3.55 Å and 4/9 at 6.07 Å)", "energy_meV_per_magnetic_atom": -15.5}, {"order": "spins opposed in 2/3 of the Mn–Mn pairs at 3.55 Å and 5/9 at 6.07 Å", "energy_meV_per_magnetic_atom": -15.4}, {"order": "spins opposed in 2/3 of the Mn–Mn pairs at 3.55 Å and 2/3 at 6.07 Å", "energy_meV_per_magnetic_atom": -14.5}, {"order": "spins opposed in 1/3 of the Mn–Mn pairs at 3.55 Å and 1/3 at 6.07 Å", "energy_meV_per_magnetic_atom": -7.6}, {"order": "parallel spins", "energy_meV_per_magnetic_atom": 0}]}, "ground_state": {"method": "r²SCAN+U", "program": "our DFT code", "energy_above_hull_meV_per_atom": 0}, "notes_on_the_results": {"notes": ["By their coarse meshes of k-points, the list's energies can be several meV off.", "The magnetic order is undecided, since the lowest states are too close to rank with confidence. One of them has opposed spins and no net moment, and the values are for another. Spins are opposed in 2/3 of the Mn–Mn pairs at 3.54 Å.", "This is the lowest state found from 13 collinear starts. The list's distances and energies, per Mn, are from rougher runs with fewer k-points, on the structure relaxed from parallel spins. With the two compared states relaxed and with the full k-points, this state lies 16.5 meV per Mn below parallel spins. The gap depends on the order: in r²SCAN+U and on the same k-points, another state, with opposed spins and no net moment, has a gap that is 0.06 eV wider. The list leaves out further states, from −7.4 up. In the list, the states at −7.6 and 0 are metals.", "The electrons with a U may settle in several states, and this is the lowest that a search found in this cell."]}}